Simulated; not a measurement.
{"formula": "TiNiIrZn", "space_group": "I-4m2", "property": "orbital make-up of the electronic states", "method": {"name": "r²SCAN, with Löwdin's projections of the states", "program": "our DFT code", "known_error": "In our tests on 61 crystals, our DFT code and VASP agreed within 0.05 eV on a centre and 1 point on a share nine times in ten, but another choice of orbitals often changes a share by 10 to 60% of itself, and typically moves a centre by 0.1 eV, or by 0.3 for an early metal's d and 0.7 for a metal's p."}, "notes": ["Our DFT code projects the states on free atoms' orbitals, made orthogonal by Löwdin's method, and our own script averages over energy, so counts and shares are approximate.", "A shell's centre is the mean energy of the middle 80% of its filled states, over all its element's atoms, and its marks are the means around their 10% and 90% points. Its count includes its share of the bonds, so a formally empty shell has one too.", "In our tests against measurement (in arXiv:1505.05245 and arXiv:2007.11150), r²SCAN put the d states of Zn and Cd 1.6 to 3.2 eV too high.", "Energies are from the Fermi level, and states are counted down to −12 eV, or −17 for Ti 3d and Zn 3d. A shell may have gaps between its marks, so its centre is a mean and needn't be a level. Weight in a distant band can pull a mark far out, and the centre too.", "Densities of states are of both spins, and are converged to about 5%, except beside narrow peaks and in dips. Those at the Fermi level are averaged over about 0.1 eV, so beside a steep edge they take in its tail.", "The rest of the states lies in shells that aren't named, such as most elements' outer s, or in no orbital, as between the atoms. Most metals' empty p shells aren't projected on, so their neighbours' counts and shares take in part of that weight.", "These states are calculated without spin–orbit coupling, which would split Ir 5d."], "values": {"filled_shells": {"Ti 3d": {"electrons_per_atom": 3.0, "centre_eV": -2.64, "lower_mark_eV": -5.5, "upper_mark_eV": -0.6}, "Ni 3d": {"electrons_per_atom": 8.9, "centre_eV": -2.12, "lower_mark_eV": -3.7, "upper_mark_eV": -1.2}, "Ir 5d": {"electrons_per_atom": 8.2, "centre_eV": -3.23, "lower_mark_eV": -5.4, "upper_mark_eV": -1.4}, "Zn 3d": {"electrons_per_atom": 9.9, "centre_eV": -7.44, "lower_mark_eV": -7.6, "upper_mark_eV": -6.7}}, "states_at_the_fermi_level_per_eV_per_atom": 0.34, "mean_states_per_eV_per_atom_in_ranges_from_the_fermi_level": {"−1.5 to 0 eV": 0.71, "−0.3 to 0 eV": 0.34, "0 to 0.3 eV": 0.38, "0 to 1.5 eV": 0.55}, "shares_at_the_fermi_level_percent": {"Ti 3d": 42, "Ni 3d": 19, "Ir 5d": 14, "Zn 3d": 1, "the rest": 25}, "states_at_the_fermi_level_per_eV_per_atom_of_its_element": {"Ti 3d": 0.57, "Ni 3d": 0.26, "Ir 5d": 0.18, "Zn 3d": 0.011}}, "structure": {"cell": {"a": 3.943, "c": 6.837}, "sites": [["Ti", "2a", 0, 0, 0], ["Ni", "2c", 0, 0.5, 0.25], ["Ir", "2d", 0, 0.5, 0.75], ["Zn", "2b", 0, 0, 0.5]], "relaxed_in": "r²SCAN", "starting_structure": "a calculated one from the Alexandria database"}, "ground_state": {"method": "r²SCAN", "program": "our DFT code", "energy_above_hull_meV_per_atom": 0, "magnetic_order": "none"}, "notes_on_the_results": {"notes": ["Within 1.5 eV of the Fermi level the density of states, per eV and atom and averaged over about 0.1 eV, is highest (1.93) at the lower end of that range. Within 1.5 eV of the Fermi level it is lowest (0.15) at +1.25 eV."]}, "run_times": {"this_property": ["Our DFT code, r²SCAN single point with density of states (4 atoms, 10×10×10 k-mesh, 19×19×19 k-mesh for the density of states): 39 s on 4 vCPUs (AMD EPYC)."]}}